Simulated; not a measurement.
{"formula": "CsSn2(AsO4)3", "space_group": "R-3c", "property": "spin–orbit splittings at the band edges", "method": {"name": "r²SCAN with spin–orbit coupling", "program": "dft", "known_error": "In our tests on 11 semiconductors with no atom heavier than tellurium, r²SCAN's split-off energies were typically 5% under the measured ones (in Carrier and Wei, arXiv:cond-mat/0403409), while its gaps are usually too narrow, and its spin splittings have had only one test against measurement (Sakano et al., arXiv:1205.3005)."}, "notes": ["The bands, and so the gap, were made self-consistent with spin–orbit coupling, with no atom moved.", "The crystal has an inversion, which with time reversal keeps every level twofold, so no band's spins are split.", "The remaining notes are on the crystal's structure and ground state.", "The gap in r²SCAN is typically 20 to 30% too narrow, by our tests."], "structure": {"cell": {"a": 8.7, "c": 25.483}, "sites": [["Cs", "6b", 0, 0, 0], ["Sn", "12c", 0, 0, 0.153], ["As", "18e", 0.2766, 0, 0.25], ["O", "36f", 0.0355, 0.1967, 0.8974], ["O", "36f", 0.0856, 0.2199, 0.1991]], "relaxed_in": "r²SCAN", "starting_structure": "a calculated one from the Materials Cloud three-dimensional crystals database, as copied in the data set Massive Atomic Diversity"}, "values": {"r²SCAN_gap_without_the_coupling_eV": 3.08, "r²SCAN_gap_with_the_coupling_eV": 3.09, "valence_top_at": "Γ", "conduction_bottom_at": "Γ", "valence_spin_splitting_meV": 0, "valence_spin_splitting_coefficient_α_eV_Å": 0, "conduction_spin_splitting_meV": 0, "conduction_spin_splitting_coefficient_α_eV_Å": 0}, "ground_state": {"method": "r²SCAN", "program": "dft", "energy_above_hull_meV_per_atom": 0, "magnetic_order": "none"}, "notes_on_the_results": {"notes": ["Without the coupling, neither edge is a threefold level that lies clear of the other bands, so no split-off energy is given."]}, "run_times": {"this_property": ["r²SCAN+SOC single point with band energies (36 atoms, 25 k-points, with a search for the band edges over many further k-points): 28 s on 16 vCPUs (AMD EPYC)."]}}